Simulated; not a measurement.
{"formula": "Sr3BiN", "space_group": "Pm-3m", "property": "surface energy and band edges", "of": {"face": "(2 1 0)", "terminations": ["Sr2N, with SrBi at 1.16 Å beneath it as cut", "SrBi, with Sr2N at 1.16 Å beneath it as cut"]}, "method": {"name": "r²SCAN+rVV10 on a slab, with HSE06 for the band edges that are marked so", "program": "dft", "known_error": "We haven't tested such a face's values against measurement."}, "notes": ["The surface stress is rough: in our test on one face of a metal, it went from 0.8 to 1.9 N/m with the mesh and the thickness.", "The cut breaks 16.5 Sr–Bi (3.68 Å) and 5.0 Sr–N (2.60 Å) bonds per nm², for the two new faces together.", "The slab's two sides differ, so its energy and stress are their means, and any pair of numbers is in the order of the terminations.", "The slab is bare and stoichiometric. A learned potential (PET-OMat) chose its cut and starting positions, from which r²SCAN+rVV10 relaxed it, with its middle held. A reconstruction may have been missed.", "The remaining notes are on the crystal's structure and ground state.", "The ground state's two gaps alone don't show whether spin–orbit coupling has inverted the bands.", "Without spin–orbit coupling, the gap in r²SCAN+rVV10 of a compound of Pb, Bi or Po can be far wider than the real one, as it is in PbTe and Bi₂Te₃.", "With spin–orbit coupling a gap in r²SCAN+rVV10 is usually too narrow, unless the bands are inverted, so it needn't be nearer the real one than the gap without."], "caution": "Some of these results are doubtful; see the notes after them.", "structure": {"cell": {"a": 5.199}, "sites": [["Sr", "3c", 0, 0.5, 0.5], ["Bi", "1a", 0, 0, 0], ["N", "1b", 0.5, 0.5, 0.5]], "relaxed_in": "r²SCAN+rVV10", "starting_structure": "a calculated one from the Materials Project", "slab": {"atoms": 45, "thickness_A": 20.9, "surface_cell": {"a": 5.2, "b": 11.62, "gamma": 90.0}}}, "values": {"mean_surface_energy_J_per_m2": 1.03, "ionisation_energy_eV": null, "electron_affinity_eV": null, "mean_tensile_surface_stress_averaged_over_directions_N_per_m": 0.5, "outer_atoms_move_out_from_slab_middle_A": [{"Sr": {"least": -0.17, "greatest": 0.29}, "N": -0.14}, {"Sr": -0.3, "Bi": -0.25}]}, "ground_state": {"method": "r²SCAN+rVV10", "program": "dft", "energy_above_hull_meV_per_atom": 0, "magnetic_order": "none"}, "notes_on_the_results": {"notes": ["Once relaxed, the slab seems to have an electric field inside, which tilts its levels from one face to the other. So its levels are unreliable, and aren't given as values.", "The slab has no gap, because its faces have states of their own or charge passes between them. Moments or a larger reconstruction could open a gap and lower the energy.", "The values leave out spin–orbit coupling, which takes the crystal's gap from 0.54 to 0.33 eV, and can move both band edges. If it inverts the bands, the real face may have states that cross the gap.", "Another cut of this face gives 0.97 J/m².", "The remaining notes are on the crystal's structure and ground state.", "Learned potentials relaxed some other structures of this formula and put them higher, and DFT didn't calculate them, so one may still be lower."]}, "run_times": {"this_property": ["The learned potential PET-OMat, first guess at the structure, which DFT may not use (5 atoms): 11 s on 4 vCPUs (AMD EPYC).", "The learned potential PET-OMat, screening and relaxations of candidate slabs, 3 runs (at most 128 atoms): from 25 s (1 face) to 97 s (7 faces) on 16 vCPUs (AMD EPYC), summing to 2.7 min.", "r²SCAN+rVV10 single point, 10 runs: from 9 s (5 atoms, 252 k-points) to 65 s (30 atoms, 8 k-points, cell with vacuum) on 4 vCPUs (AMD EPYC), summing to 3.6 min.", "r²SCAN+rVV10 single point, 13 runs (cell with vacuum): from 20 s (20 atoms, 121 k-points) to 2.4 min (45 atoms, 55 k-points) on 16 vCPUs (AMD EPYC), summing to 13 min.", "r²SCAN+rVV10 relaxation in a fixed cell, 9 runs (cell with vacuum): from 20 s (20 atoms, 15 k-points, 5 steps) to 2.9 min (90 atoms, 6 k-points, 6 steps) on 16 vCPUs (AMD EPYC), summing to 11 min.", "r²SCAN+rVV10 single point with band energies, 3 runs (cell with vacuum): from 70 s (30 atoms, 24 k-points, bands at 22 k-points) to 5.1 min (90 atoms, 9 k-points, bands at 12 k-points) on 16 vCPUs (AMD EPYC), summing to 7.6 min.", "r²SCAN+rVV10 single point with band energies, 2 runs (5 atoms, bands at 1 k-point): 5 s (108 k-points) and 6 s (128 k-points) on 4 vCPUs (AMD EPYC).", "HSE06 single point (5 atoms, 108 k-points): 8 s on 16 vCPUs (AMD EPYC).", "HSE06 single point, 3 runs (cell with vacuum): from 6.8 min (20 atoms, 12 k-points) to 22 min (30 atoms, 8 k-points) on 16 vCPUs (AMD EPYC), summing to 43 min.", "HSE06 single point (60 atoms, 4 k-points, cell with vacuum): 2.3 h on 32 vCPUs (AMD EPYC).", "Together these used 95 vCPU-hours.", "These runs were for 5 cuts of its faces together."]}}